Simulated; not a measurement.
{"formula": "Na2PuZrTe4", "space_group": "P2/m", "property": "band gap", "method": {"name": "HSE06, without phonons or spin–orbit coupling", "program": "dft", "known_error": "In our tests HSE06 left no gap in two magnets that are measured to have one of about 1 eV or more."}, "notes": ["The calculation keeps the crystal's symmetry, so it could miss a gap that needs orbitals or charges to order, or atoms to pair.", "The remaining notes are on the crystal's structure and ground state.", "A partly filled 5f shell has several states in r²SCAN, and a calculation can end in one that is up to 0.1 eV per atom above the lowest, with another gap and another ranking of the magnetic orders. In our tests, r²SCAN's volumes for metals with moments on plutonium ran from 6% too small to 10% too large.", "The ground state's moments on plutonium are the spins alone, without the orbital moments that spin–orbit coupling brings. The real moments on plutonium, and their order, may be quite different, and in many such metals they vanish.", "DFT can miss strong correlation in the 5f bands of plutonium, so the real states at the Fermi level may be quite different.", "r²SCAN+rVV10 can give a metal moments that are too large, or that the real one lacks, and can choose the wrong order."], "caution": "The crystal's structure or ground state is in some doubt; see the notes after the results.", "values": {"band_gap_eV": 0.0}, "structure": {"cell": {"a": 7.452, "b": 4.29, "c": 7.918, "beta": 108.01}, "sites": [["Na", "1a", 0, 0, 0], ["Na", "1e", 0.5, 0.5, 0], ["Pu", "1f", 0, 0.5, 0.5], ["Zr", "1g", 0.5, 0, 0.5], ["Te", "2m", 0.2615, 0, 0.7389], ["Te", "2n", 0.2712, 0.5, 0.2704]], "relaxed_in": "r²SCAN+rVV10", "starting_structure": "a calculated one from the Alexandria database"}, "ground_state": {"method": "r²SCAN+rVV10", "program": "dft", "energy_above_hull_meV_per_atom": 19, "band_gap_eV": 0.0, "band_gap_with_spin_orbit_eV": 0.0, "magnetic_order": "antiferromagnetic", "kind_of_order_is_decided_in_this_method": false}, "notes_on_the_results": {"notes": ["The remaining notes are on the crystal's structure and ground state.", "The magnetic order is undecided, since the lowest states are too close to rank with confidence."]}, "run_times": {"this_property": ["HSE06 single point with band energies, 2 runs (16 atoms, 40 k-points, bands at 10 k-points, spin-polarised): 46 to 60 min each on 32 vCPUs (AMD EPYC).", "PBEsol+U single point, 3 runs (16 atoms, 6 k-points, spin-polarised): 7 to 29 s each on 4 vCPUs, summing to 57 s.", "PBEsol+U search for the lowest filling of the orbitals (16 atoms, 6 k-points, spin-polarised, light settings): 14 s on 4 vCPUs (AMD EPYC).", "Together these used 57 vCPU-hours."]}}